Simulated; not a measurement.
{"formula": "CaZnSb2", "space_group": "Pnma", "property": "relaxed structure and formation energy", "method": {"name": "r²SCAN+rVV10", "program": "dft"}, "notes": ["A learned potential took the relaxation's first steps, and DFT finished it. No distortion of lower symmetry was looked for, except any that an order of spins or orbitals brings, so the crystal may be unstable against one.", "The values with spin–orbit coupling rest on a further run, with no atom moved. All the others leave it out.", "The hull is built from a list of measured and predicted phases of these elements, in the same method. Most of those were relaxed by a learned potential and then loosely by DFT, which in a few left the potential's cell as it was.", "The states at the Fermi level are averaged over about 0.1 eV.", "A label such as Sb1 counts that element's sites, in the structure's order.", "The formation energy is relative to fcc Ca, hcp Zn and rhombohedral Sb.", "Our list of phases has no other structure of this formula, so none was compared."], "values": {"formation_energy_eV_per_atom": -0.616, "energy_above_hull_meV_per_atom": 16, "cohesive_energy_eV_per_atom": 2.99, "band_gap_eV": 0.0, "states_at_fermi_level_per_eV_per_atom": 0.07, "unenhanced_sommerfeld_coefficient_mJ_per_K2_per_mol_of_atoms": 0.17, "density_g_per_cm3": 5.7, "volume_Å3_per_atom": 25.4, "magnetic_order": "none", "formation_energy_with_spin_orbit_eV_per_atom": -0.615, "band_gap_with_spin_orbit_eV": 0.0, "states_at_fermi_level_with_spin_orbit_per_eV_per_atom": 0.07, "dimensions_of_bonding": 3, "is_polar": false, "nearest_neighbours_Å": {"Zn–Sb": 2.75, "Sb–Sb": 2.91, "Ca–Sb": 3.27}, "neighbours": {"Ca": "8 Sb at 3.27 to 3.32 Å and 4 Zn (2 at 3.66 and 2 at 3.67 Å)", "Zn": "4 Sb (3 at 2.75 and 1 at 2.76 Å), 4 Zn at 3.05 Å and 4 Ca (2 at 3.66 and 2 at 3.67 Å)", "Sb1": "4 Sb (2 at 2.91 and 2 at 3.20 Å) and 4 Ca (1 at 3.27, 1 at 3.31 and 2 at 3.32 Å)", "Sb2": "4 Zn (3 at 2.75 and 1 at 2.76 Å) and 4 Ca at 3.30 Å"}, "lowest_mixture_of_other_formulas": [{"formula": "Ca11Zn6Sb12", "space_group": "C2/m", "share_of_atoms": 0.453, "formation_energy_eV_per_atom": -0.919, "structure_is_by_analogy": true}, {"formula": "CaZn2Sb2", "space_group": "P-3m1", "share_of_atoms": 0.391, "formation_energy_eV_per_atom": -0.552, "structure_is_from": "the Materials Project"}, {"formula": "Sb", "share_of_atoms": 0.156}], "energy_above_that_mixture_meV_per_atom": 16}, "structure": {"cell": {"a": 21.848, "b": 4.303, "c": 4.322}, "sites": [["Ca", "4c", 0.1144, 0.25, 0.2329], ["Zn", "4c", 0.25, 0.25, 0.7331], ["Sb", "4c", 0.0011, 0.25, 0.7261], ["Sb", "4c", 0.3282, 0.25, 0.2334]], "relaxed_in": "r²SCAN+rVV10", "before_relaxation": {"source": "a guess, made by putting other elements into another crystal's structure, and relaxing or resizing it with learned potentials", "space_group": "Pnma", "cell": {"a": 22.221, "b": 4.313, "c": 4.324}, "sites": [["Ca", "4c", 0.1136, 0.25, 0.2375], ["Zn", "4c", 0.2499, 0.25, 0.7411], ["Sb", "4c", 0.0005, 0.25, 0.7332], ["Sb", "4c", 0.3272, 0.25, 0.2409]]}}, "notes_on_the_results": {"notes": ["The relaxed crystal is itself among the listed phases, one built by analogy.", "No moments survive from a start with parallel spins.", "It has no gap, as the valence and conduction bands overlap, by at least 0.21 eV.", "With spin–orbit coupling it has no gap, as the valence and conduction bands overlap by at least 0.22 eV. Without it there is none, as they overlap by at least 0.21 eV. The two overlaps come from different k-points, so a change in them needn't all be the coupling's."], "on_the_method": {"known_error": "On compounds with a large volume per atom in our tests, it missed measured formation enthalpies by 0.06 eV per atom and volumes by 1.7% on average. Its competing phases and elements may have used any of our builds. Put on one zero, their energies agreed within 0.13 meV per atom in nine of ten, but about one magnetic run in fifty ended in another state."}}, "run_times": {"relaxation_and_ground_state": ["The learned potential PET-MAD, first guess at the structure, which DFT may not use (16 atoms): 12 s on 4 vCPUs (Intel Xeon).", "r²SCAN+rVV10 single point, 2 runs (16 atoms): 18 s (80 k-points, light settings) and 19 s (30 k-points, spin-polarised) on 4 vCPUs (AMD EPYC).", "r²SCAN+rVV10 single point, 2 runs (16 atoms): 13 s (80 k-points, spin-polarised, light settings) and 14 s (252 k-points) on 16 vCPUs (AMD EPYC).", "r²SCAN+rVV10 relaxation (16 atoms, 98 k-points, 8 steps): 22 s on 16 vCPUs (AMD EPYC).", "r²SCAN+rVV10 single point with band energies, 3 runs (16 atoms, 128 k-points): from 15 s (bands at 31 k-points) to 38 s (bands at 353 k-points) on 16 vCPUs (AMD EPYC), summing to 80 s.", "r²SCAN+rVV10 single point with density of states (16 atoms, 50 k-points, 400-point k-mesh for the density of states): 21 s on 16 vCPUs (AMD EPYC).", "r²SCAN+rVV10+SOC single point with density of states (16 atoms, 50 k-points, 400-point k-mesh for the density of states): 57 s on 16 vCPUs (AMD EPYC).", "r²SCAN+rVV10+SOC single point with band energies (16 atoms, 50 k-points, bands at 14 k-points): 30 s on 16 vCPUs (AMD EPYC).", "Together these used 66 vCPU-minutes."]}}